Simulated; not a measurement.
{"formula": "MoPd3Pt4", "space_group": "I4/mmm", "property": "orbital make-up of the electronic states", "method": {"name": "r²SCAN, with Löwdin's projections of the states", "program": "our DFT code", "known_error": "In our tests on 61 crystals, our DFT code and VASP agreed within 0.05 eV on a centre and 1 point on a share nine times in ten, but another choice of orbitals often changes a share by 10 to 60% of itself, and typically moves a centre by 0.1 eV, or by 0.3 for an early metal's d and 0.7 for a metal's p."}, "notes": ["Our DFT code projects the states on free atoms' orbitals, made orthogonal by Löwdin's method, and our own script averages over energy, so counts and shares are approximate.", "A shell's centre is the mean energy of the middle 80% of its filled states, over all its element's atoms, and its marks are the means around their 10% and 90% points. Its count includes its share of the bonds, so a formally empty shell has one too.", "Energies are from the Fermi level, and states are counted down to −12 eV, or −17 for Mo 4d. A shell may have gaps between its marks, so its centre is a mean and needn't be a level. Weight in a distant band can pull a mark far out, and the centre too.", "Densities of states are of both spins, and are converged to about 5%, except beside narrow peaks and in dips. Those at the Fermi level are averaged over about 0.1 eV, so beside a steep edge they take in its tail.", "The rest of the states lies in shells that aren't named, such as most elements' outer s, or in no orbital, as between the atoms. Most metals' empty p shells aren't projected on, so their neighbours' counts and shares take in part of that weight.", "These states are calculated without spin–orbit coupling, which would split Pt 5d."], "caution": "The crystal's structure or ground state is in some doubt; see the notes after the results.", "structure": {"cell": {"a": 3.923, "c": 15.712}, "sites": [["Mo", "2a", 0, 0, 0], ["Pd", "2b", 0, 0, 0.5], ["Pd", "4e", 0, 0, 0.2516], ["Pt", "8g", 0, 0.5, 0.1205]], "relaxed_in": "r²SCAN", "starting_structure": "a calculated one from the Alexandria database"}, "values": {"filled_shells": {"Mo 4d": {"electrons_per_atom": 5.0, "centre_eV": -3.6, "lower_mark_eV": -6.3, "upper_mark_eV": -0.6}, "Pd 4d": {"electrons_per_atom": 9.2, "centre_eV": -2.94, "lower_mark_eV": -5.6, "upper_mark_eV": -0.7}, "Pt 5d": {"electrons_per_atom": 8.9, "centre_eV": -3.57, "lower_mark_eV": -5.9, "upper_mark_eV": -0.9}}, "states_at_the_fermi_level_per_eV_per_atom": 0.85, "mean_states_per_eV_per_atom_in_ranges_from_the_fermi_level": {"−1.5 to 0 eV": 1.15, "−0.3 to 0 eV": 1.2, "0 to 0.3 eV": 0.83, "0 to 1.5 eV": 0.78}, "shares_at_the_fermi_level_percent": {"Pt 5d": 36, "Pd 4d": 33, "Mo 4d": 23, "the rest": 8}, "states_at_the_fermi_level_per_eV_per_atom_of_its_element": {"Mo 4d": 1.55, "Pd 4d": 0.75, "Pt 5d": 0.61}}, "ground_state": {"method": "r²SCAN", "program": "our DFT code", "energy_above_hull_meV_per_atom": 21, "magnetic_order": "ferromagnetic", "kind_of_order_is_decided_in_this_method": false}, "notes_on_the_results": {"notes": ["Within 1.5 eV of the Fermi level the density of states, per eV and atom and averaged over about 0.1 eV, is highest (1.45) at the lower end of that range. Within 1.5 eV of the Fermi level it is lowest (0.42) at the upper end of that range.", "The remaining notes are on the crystal's structure and ground state.", "The magnetic order is undecided, since the lowest states are too close to rank with confidence. DFT often gives a metal weak moments that the real one lacks, so this one's may not be real.", "Spin–orbit coupling takes the ground state's largest spin moment from 0.29 to 0.20 μB."]}, "run_times": {"this_property": ["Our DFT code, r²SCAN single point with density of states (8 atoms, 9×9×9 k-mesh, 17×17×17 k-mesh for the density of states, spin-polarised): 51 s on 16 vCPUs (AMD EPYC)."]}}